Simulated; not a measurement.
{"series": "Ions by the loss of H from AsOₙH, in the gas", "what_changes": "the number of O ligands, n", "about": "These values are gathered from the members' own records, and the series may have further members that aren't given here. A pair of members is compared in the methods that have both. The methods disagree on it if two put it in opposite orders, each by more than any stated margin, and it's otherwise too close to tell if one is within that margin. Signs are counted likewise. A percentage is null where the mean size is within the margin. Agreement between methods doesn't show that they're right.", "quantities": [{"quantity": "the threshold at 0 K of dissociative attachment, with the electron on what is lost, in eV", "methods_and_checks": ["A threshold is the least energy that an electron has to bring for the parts at rest, with no barrier or resonance calculated, and a negative one means that the step gives out energy. Single points in PySCF, in a triple-zeta basis with diffuse functions (quadruple zeta for CCSD(T)), on ωB97X-D3(BJ) structures, with a shared spin–orbit shift and, unless the value is vertical, zero-point energy. A member may never have been made. Each ion has the lowest form that any start reached. Other isomers weren't searched for, and may lie lower. Thresholds of attachment aren't checked against measurements."], "members": [{"member": "e⁻ + AsH → As + H⁻", "ωB97M-V": 2.01, "PBE0-D3(BJ)": 2.15, "r²SCAN-D4": 2.15, "B2GP-PLYP-D3(BJ)": 2.17, "CCSD(T)": 1.96}, {"member": "e⁻ + As(O)H → AsO + H⁻", "ωB97M-V": 1.72, "PBE0-D3(BJ)": 1.83, "r²SCAN-D4": 1.76, "B2GP-PLYP-D3(BJ)": 1.87, "CCSD(T)": 1.78}, {"member": "e⁻ + AsO2H → AsO2 + H⁻", "ωB97M-V": 1.66, "PBE0-D3(BJ)": 1.76, "r²SCAN-D4": 1.61, "B2GP-PLYP-D3(BJ)": 1.88, "CCSD(T)": 1.82}], "agreement": {"margin": 0.05, "all methods": {"on_each_member's_sign": {"agree": 3, "disagree": 0}, "on_each_pair's_order": {"agree": 2, "disagree": 0, "too_close_to_tell": 1}}, "PBE0-D3(BJ) against ωB97M-V": {"on_each_member's_sign": {"agree": 3, "disagree": 0}, "on_each_pair's_order": {"agree": 3, "disagree": 0}, "mean_difference": 0.117, "mean_absolute_difference_as_percent_of_the_mean_size": 6.5, "mean_absolute_difference_in_changes_between_members_as_percent_of_their_mean_size": 11.4}, "r²SCAN-D4 against ωB97M-V": {"on_each_member's_sign": {"agree": 3, "disagree": 0}, "on_each_pair's_order": {"agree": 3, "disagree": 0}, "mean_difference": 0.0433, "mean_absolute_difference_as_percent_of_the_mean_size": 4.3, "mean_absolute_difference_in_changes_between_members_as_percent_of_their_mean_size": 54.3}, "B2GP-PLYP-D3(BJ) against ωB97M-V": {"on_each_member's_sign": {"agree": 3, "disagree": 0}, "on_each_pair's_order": {"agree": 2, "disagree": 0, "too_close_to_tell": 1}, "mean_difference": 0.177, "mean_absolute_difference_as_percent_of_the_mean_size": 9.8, "mean_absolute_difference_in_changes_between_members_as_percent_of_their_mean_size": 20.0}, "CCSD(T) against ωB97M-V": {"on_each_member's_sign": {"agree": 3, "disagree": 0}, "on_each_pair's_order": {"agree": 2, "disagree": 0, "too_close_to_tell": 1}, "mean_difference": 0.0567, "mean_absolute_difference_as_percent_of_the_mean_size": 5.0, "mean_absolute_difference_in_changes_between_members_as_percent_of_their_mean_size": 60.0}}}, {"quantity": "the threshold at 0 K of dissociative ionisation, in eV", "methods_and_checks": ["A threshold is the least energy that an electron has to bring for the parts at rest, with no barrier or resonance calculated, and a negative one means that the step gives out energy. Single points in PySCF, in a triple-zeta basis with diffuse functions (quadruple zeta for CCSD(T)), on ωB97X-D3(BJ) structures, with a shared spin–orbit shift and, unless the value is vertical, zero-point energy. A member may never have been made. Each ion has the lowest form that any start reached. Other isomers weren't searched for, and may lie lower. The check that follows covers only the members that are marked as within it. On 16 measured thresholds of dissociative ionisation (of halomethanes, three hydrides and three carbonyls), ωB97M-V is off by a mean of 0.25 eV (2.1%), which passes the limit of 3% that was set beforehand, as do its trends."], "members": [{"member": "e⁻ + AsH → As⁺ + H + 2 e⁻", "note": "One determinant may give only part of the spin–orbit lowering of the free As⁺, so thresholds that produce it may be too high.", "ωB97M-V": 12.39, "PBE0-D3(BJ)": 12.56, "r²SCAN-D4": 12.8, "B2GP-PLYP-D3(BJ)": 12.36, "CCSD(T)": 12.48}, {"member": "e⁻ + As(O)H → AsO⁺ + H + 2 e⁻", "ωB97M-V": 10.81, "PBE0-D3(BJ)": 10.9, "r²SCAN-D4": 10.94, "B2GP-PLYP-D3(BJ)": 10.64, "CCSD(T)": 10.77}, {"member": "e⁻ + AsO2H → AsO2⁺ + H + 2 e⁻", "ωB97M-V": 12.9, "PBE0-D3(BJ)": 13.05, "r²SCAN-D4": 13.15, "B2GP-PLYP-D3(BJ)": 13.13, "CCSD(T)": 13.2}], "agreement": {"margin": 0.05, "all methods": {"on_each_member's_sign": {"agree": 3, "disagree": 0}, "on_each_pair's_order": {"agree": 3, "disagree": 0}}, "PBE0-D3(BJ) against ωB97M-V": {"on_each_member's_sign": {"agree": 3, "disagree": 0}, "on_each_pair's_order": {"agree": 3, "disagree": 0}, "mean_difference": 0.137, "mean_absolute_difference_as_percent_of_the_mean_size": 1.1, "mean_absolute_difference_in_changes_between_members_as_percent_of_their_mean_size": 3.8}, "r²SCAN-D4 against ωB97M-V": {"on_each_member's_sign": {"agree": 3, "disagree": 0}, "on_each_pair's_order": {"agree": 3, "disagree": 0}, "mean_difference": 0.263, "mean_absolute_difference_as_percent_of_the_mean_size": 2.2, "mean_absolute_difference_in_changes_between_members_as_percent_of_their_mean_size": 13.4}, "B2GP-PLYP-D3(BJ) against ωB97M-V": {"on_each_member's_sign": {"agree": 3, "disagree": 0}, "on_each_pair's_order": {"agree": 3, "disagree": 0}, "mean_difference": 0.01, "mean_absolute_difference_as_percent_of_the_mean_size": 1.2, "mean_absolute_difference_in_changes_between_members_as_percent_of_their_mean_size": 19.1}, "CCSD(T) against ωB97M-V": {"on_each_member's_sign": {"agree": 3, "disagree": 0}, "on_each_pair's_order": {"agree": 3, "disagree": 0}, "mean_difference": 0.117, "mean_absolute_difference_as_percent_of_the_mean_size": 1.2, "mean_absolute_difference_in_changes_between_members_as_percent_of_their_mean_size": 16.3}}}, {"quantity": "the threshold at 0 K of dissociative attachment, with the electron on what remains, in eV", "methods_and_checks": ["A threshold is the least energy that an electron has to bring for the parts at rest, with no barrier or resonance calculated, and a negative one means that the step gives out energy. Single points in PySCF, in a triple-zeta basis with diffuse functions (quadruple zeta for CCSD(T)), on ωB97X-D3(BJ) structures, with a shared spin–orbit shift and, unless the value is vertical, zero-point energy. A member may never have been made. Each ion has the lowest form that any start reached. Other isomers weren't searched for, and may lie lower. Thresholds of attachment aren't checked against measurements."], "members": [{"member": "e⁻ + AsH → As⁻ + H", "ωB97M-V": 1.98, "PBE0-D3(BJ)": 1.95, "r²SCAN-D4": 1.98, "B2GP-PLYP-D3(BJ)": 1.97, "CCSD(T)": 1.97}, {"member": "e⁻ + As(O)H → AsO⁻ + H", "ωB97M-V": 1.2, "PBE0-D3(BJ)": 1.0, "r²SCAN-D4": 0.96, "B2GP-PLYP-D3(BJ)": 1.14, "CCSD(T)": 1.26}, {"member": "e⁻ + AsO2H → AsO2⁻ + H", "ωB97M-V": -1.14, "PBE0-D3(BJ)": -1.04, "r²SCAN-D4": -1.0, "B2GP-PLYP-D3(BJ)": -1.12, "CCSD(T)": -1.01}], "agreement": {"margin": 0.05, "all methods": {"on_each_member's_sign": {"agree": 3, "disagree": 0}, "on_each_pair's_order": {"agree": 3, "disagree": 0}}, "PBE0-D3(BJ) against ωB97M-V": {"on_each_member's_sign": {"agree": 3, "disagree": 0}, "on_each_pair's_order": {"agree": 3, "disagree": 0}, "mean_difference": -0.0433, "mean_absolute_difference_as_percent_of_the_mean_size": 7.6, "mean_absolute_difference_in_changes_between_members_as_percent_of_their_mean_size": 9.6}, "r²SCAN-D4 against ωB97M-V": {"on_each_member's_sign": {"agree": 3, "disagree": 0}, "on_each_pair's_order": {"agree": 3, "disagree": 0}, "mean_difference": -0.0333, "mean_absolute_difference_as_percent_of_the_mean_size": 8.8, "mean_absolute_difference_in_changes_between_members_as_percent_of_their_mean_size": 12.2}, "B2GP-PLYP-D3(BJ) against ωB97M-V": {"on_each_member's_sign": {"agree": 3, "disagree": 0}, "on_each_pair's_order": {"agree": 3, "disagree": 0}, "mean_difference": -0.0167, "mean_absolute_difference_as_percent_of_the_mean_size": 2.1, "mean_absolute_difference_in_changes_between_members_as_percent_of_their_mean_size": 2.6}, "CCSD(T) against ωB97M-V": {"on_each_member's_sign": {"agree": 3, "disagree": 0}, "on_each_pair's_order": {"agree": 3, "disagree": 0}, "mean_difference": 0.06, "mean_absolute_difference_as_percent_of_the_mean_size": 4.6, "mean_absolute_difference_in_changes_between_members_as_percent_of_their_mean_size": 4.5}}}]}